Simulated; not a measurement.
{"formula": "MnNi2Rh3", "space_group": "Cmmm", "property": "orbital make-up of the electronic states", "method": {"name": "r²SCAN, with Löwdin's projections of the states", "program": "our DFT code", "known_error": "In our tests on 61 crystals, our DFT code and VASP agreed within 0.05 eV on a centre and 1 point on a share nine times in ten, but another choice of orbitals often changes a share by 10 to 60% of itself, and typically moves a centre by 0.1 eV, or by 0.3 for an early metal's d and 0.7 for a metal's p."}, "notes": ["Our DFT code projects the states on free atoms' orbitals, made orthogonal by Löwdin's method, and our own script averages over energy, so counts and shares are approximate.", "A shell's centre is the mean energy of the middle 80% of its filled states, over all its element's atoms, and its marks are the means around their 10% and 90% points. Its count includes its share of the bonds, so a formally empty shell has one too.", "Energies are from the Fermi level, and states are counted down to −12 eV. A shell may have gaps between its marks, so its centre is a mean and needn't be a level. Weight in a distant band can pull a mark far out, and the centre too.", "Densities of states are of both spins, and are converged to about 5%, except beside narrow peaks and in dips. Those at the Fermi level are averaged over about 0.1 eV, so beside a steep edge they take in its tail.", "The rest of the states lies in shells that aren't named, such as most elements' outer s, or in no orbital, as between the atoms. Most metals' empty p shells aren't projected on, so their neighbours' counts and shares take in part of that weight.", "The remaining notes are on the crystal's structure and ground state.", "r²SCAN can give a metal moments that are too large, or that the real one lacks, and can choose the wrong order."], "structure": {"cell": {"a": 3.758, "b": 11.368, "c": 3.563}, "sites": [["Mn", "2a", 0, 0, 0], ["Ni", "4i", 0, 0.3313, 0], ["Rh", "2c", 0.5, 0, 0.5], ["Rh", "4j", 0, 0.1696, 0.5]], "relaxed_in": "r²SCAN", "starting_structure": "a calculated one from the Alexandria database"}, "values": {"filled_shells": {"Mn 3d": {"electrons_per_atom": 5.5, "centre_eV": -2.77, "lower_mark_eV": -4.8, "upper_mark_eV": -0.8}, "Ni 3d": {"electrons_per_atom": 8.7, "centre_eV": -1.95, "lower_mark_eV": -4.1, "upper_mark_eV": -0.5}, "Rh 4d": {"electrons_per_atom": 8.3, "centre_eV": -2.85, "lower_mark_eV": -5.0, "upper_mark_eV": -0.6}}, "states_at_the_fermi_level_per_eV_per_atom": 1.07, "mean_states_per_eV_per_atom_in_ranges_from_the_fermi_level": {"−1.5 to 0 eV": 1.73, "−0.3 to 0 eV": 1.22, "0 to 0.3 eV": 0.83, "0 to 1.5 eV": 0.72}, "shares_at_the_fermi_level_percent": {"Rh 4d": 54, "Ni 3d": 33, "Mn 3d": 6, "the rest": 8}, "states_at_the_fermi_level_per_eV_per_atom_of_its_element": {"Mn 3d": 0.37, "Ni 3d": 1.04, "Rh 4d": 1.15}}, "ground_state": {"method": "r²SCAN", "program": "our DFT code", "energy_above_hull_meV_per_atom": 44, "magnetic_order": "antiferromagnetic"}, "notes_on_the_results": {"notes": ["Within 1.5 eV of the Fermi level the density of states, per eV and atom and averaged over about 0.1 eV, is highest (1.99) at −0.75 eV. Within 1.5 eV of the Fermi level it is lowest (0.26) at the upper end of that range."]}, "run_times": {"this_property": ["Our DFT code, r²SCAN single point with density of states (12 atoms, 300 k-points, 1,944-point k-mesh for the density of states, spin-polarised): 74 s on 16 vCPUs (Intel Xeon)."]}}